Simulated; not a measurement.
{"formula": "YCu3S3", "space_group": "P-31m", "property": "electronic permittivity and Born charges", "method": {"name": "HSE06 perturbation theory, with the ions held, on the structure from r²SCAN", "program": "dft", "known_error": "In our tests of HSE06 on 19 crystals without moments, the electronic permittivity was typically 2% from the measured one, and at worst 35% too low."}, "notes": ["The indices and the reflectance, at normal incidence, hold well below the gap and above the vibrations, and the polarisability is by Clausius and Mossotti's relation. A single permittivity is a mean over directions, and the single index and the reflectance follow from the mean electronic permittivity. The principal indices are listed lowest first, and the birefringence is their spread.", "Tensors have x along a and y in the plane of a and b, and a Born tensor is that of the atom at its site's listed position, with a row for each direction of the field.", "The structure's stability wasn't tested in HSE06.", "The remaining notes are on the crystal's structure and ground state.", "r²SCAN puts Cu's and Ag's filled d levels too high, so such a compound's gap is typically 0.6 to 1.1 eV too narrow, and can close."], "values": {"electronic_permittivity": 7.49, "refractive_index": 2.74, "principal_refractive_indices": [2.689, 2.689, 2.831], "birefringence": 0.142, "reflectance_below_the_gap": 0.216, "electronic_polarisability_Å3_per_formula_unit": 19.9, "electronic_permittivity_tensor": [[7.23, 0, 0], [0, 7.23, 0], [0, 0, 8.01]], "born_charges_e": [{"site": "Y", "mean": 4.31, "tensor": [[3.92, 0, 0], [0, 3.92, 0], [0, 0, 5.08]]}, {"site": "Cu", "mean": 0.76, "tensor": [[0.77, 0, 0.15], [0, 0.82, 0], [0.21, 0, 0.69]]}, {"site": "S", "mean": -2.2, "tensor": [[-1.61, 0, -0.54], [0, -2.59, 0], [-0.66, 0, -2.39]]}]}, "structure": {"cell": {"a": 6.649, "c": 6.37}, "sites": [["Y", "2c", "1/3", "2/3", 0], ["Cu", "6k", 0.3399, 0, 0.3704], ["S", "6k", 0.3308, 0, 0.7475]], "relaxed_in": "r²SCAN", "starting_structure": "a guess, made by putting other elements into another crystal's structure, and relaxing or resizing it with learned potentials"}, "ground_state": {"method": "r²SCAN", "program": "dft", "energy_above_hull_meV_per_atom": 0, "magnetic_order": "none"}, "run_times": {"this_property": ["HSE06 single point (14 atoms, 3×3×3 k-mesh): 13 s on 16 vCPUs (AMD EPYC).", "HSE06 DFPT permittivity and Born charges with their ground state (14 atoms, 3×3×3 k-mesh, further k-points of its own for the field's response): 2.4 min on 16 vCPUs (AMD EPYC).", "Together these used 42 vCPU-minutes."]}}